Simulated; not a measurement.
{"material": "amorphous SiO₂/largely crystalline HfO₂ with an oxide layer of 75% Sr and 25% Ho", "family": "dipole layers between amorphous silica and largely crystalline hafnia", "design": {"dopant": "Sr", "codopant": "Ho", "share": 25}, "added_cations_1e14_per_cm2": {"Ho": 1.81, "Sr": 5.44}, "method": "Learned potentials made this structure. NEP89 quenched the two films, and PET-MAD relaxed them, and then, with every mass set to 25 u, melted the middle of the stack at 5000 K, held it at 3200 K for 4.5 ps, cooled it to 1400 K in 9 ps and then to 100 K, and relaxed it. r²SCAN in our DFT code at 500 eV (PAW, Γ point, dipole correction) then relaxed it for up to 12 steps, towards 0.12 eV/Å. Atoms tagged 0 stayed where the potentials put them, and those tagged 2 moved as one body. The undoped stacks' and crystalline oxides' values were calculated beforehand in our DFT code, with the same PAW files. A threshold shift is the vacuum step of a blank, which is the same stack with a layer of HfO₂, less this stack's. The learned potential is poor for open 4f shells, so it melted Y in place of Ho, and only the DFT relaxation tells the two apart. There Ho is trivalent, with its 4f electrons held in the core, so their levels are left out of the gap.", "check_against_measurements": "This method missed its check: for six elements, differences between mean shifts were 0.32 V off, where 0.25 was allowed and predicting no change gives 0.44. That supports a large change's direction, and not its size. The other quantities are unchecked. No measured shift was compared for Ho. Measured with Sr alone, in other stacks: the most negative of five caps of unknown dose (Kirsch et al., Applied Physics Letters, 2008), whose shifts were 0.25 to 0.6 V in size (Sivasubramani et al., VLSI Symposium 2007).", "limits": "There is no silicon channel, gate metal or fixed charge, and the layer was put at the interface by hand. The potentials have no explicit long-range electrostatics. PET-MAD's energies favour large dipoles more than r²SCAN's do, so it probably exaggerates differences between layers. The slab's free faces can set its gap. The melt's height is fixed by an assumed volume for each oxide, which the added thickness mostly repeats.", "note": "This is one small glass. Its step scatters from glass to glass by 0.6 to 1.2 V, depending on the layer, so only the mean of many is a prediction. A state's shares are as our DFT code divides it among the atoms, and another division would give other shares.", "caution": "Some of these results are doubtful; see the notes after them.", "zero_of_the_shifts": "The blank only adds HfO₂ to HfO₂, which should shift nothing, yet its vacuum step lies 0.26 ± 0.05 V from that of the stack with no layer, for an unknown cause. So the zero of these shifts is unsure by about that much, and those from the blank were mostly more negative than the measured ones.", "threshold_shift_of_all_cells_V": {"mean": -0.954, "standard_error": 0.081, "cells": 128, "mean_from_the_stack_with_no_layer": -0.689}, "r2SCAN": {"vacuum_step_hafnia_less_silica_eV": 0.279, "slab_gap_eV": 3.981, "highest_filled_state_shares": {"O": 0.96, "Si": 0.0, "Hf": 0.02, "Sr": 0.01, "Ho": 0.0}, "lowest_empty_state_shares": {"O": 0.65, "Si": 0.31, "Hf": 0.0, "Sr": 0.04, "Ho": 0.0}, "threshold_shift_V": -0.733, "largest_force_left_eV_per_angstrom": 0.085, "dopants": {"Ho": {"effective_coordination_number": 4.77, "oxygen_bond_angstrom": 2.212, "share_of_its_oxygens_on_Si": 0.4, "share_of_its_oxygens_on_Hf": 0.6}, "Sr": {"effective_coordination_number": 4.62, "oxygen_bond_angstrom": 2.487, "share_of_its_oxygens_on_Si": 0.52, "share_of_its_oxygens_on_Hf": 0.52}}, "Si_O_Si_bridges": 44, "oxygens_on_one_Si": 9, "O_O_bonds": 0}, "structure_from_the_learned_potentials": {"cell_angstrom": [10.5, 10.5, 29.0], "elements": "O O Si Si Si O O O Si O O Si O O Si O Si O Si Si O O O O O Si O Si O O O O Si O Si Si O O Si O O O O Si O O O O O O Si O O Si O O O O O O Si O Si O Si Si O O O Si Si O O O O O O O Hf O O Hf O Hf O Hf Hf O Hf O Hf Hf O O Hf O O O Hf O O O O O O Hf O O Hf O O Hf O O Hf O Hf O Hf O Hf Hf Hf O Hf O Hf O O O Hf O O O O O O O O O Hf O O Hf O Sr O O Sr O Sr O O O Sr Ho O O Sr Ho Sr", "tags": "11100011100110011011101000011110000000100010011110101111001111101011100022111121112122111221121122212221122111211111211112212211121212112211111211111111111111111", "positions_angstrom": [[4.801, 10.05, 10.925], [10.316, 1.08, 9.553], [0.681, 6.586, 10.91], [5.177, 0.056, 6.764], [10.236, 8.836, 7.15], [8.065, 0.122, 8.463], [3.288, 1.1, 12.192], [1.994, 10.215, 10.204], [7.242, 1.308, 12.062], [1.141, 4.42, 7.544], [4.697, 5.555, 5.583], [0.406, 5.345, 13.593], [6.879, 1.058, 10.468], [2.021, 5.082, 5.179], [1.091, 3.98, 5.977], [1.592, 7.914, 11.021], [4.139, 10.153, 12.616], [6.965, 6.523, 6.727], [9.28, 10.309, 9.468], [4.898, 5.201, 9.372], [1.043, 6.181, 9.365], [5.476, 10.496, 8.327], [8.042, 7.043, 9.074], [4.266, 1.364, 6.365], [8.49, 2.088, 6.734], [3.159, 6.142, 5.709], [2.283, 10.496, 5.393], [5.442, 0.647, 9.882], [1.07, 5.528, 12.063], [5.86, 4.83, 13.37], [4.958, 6.758, 9.552], [9.384, 10.019, 6.354], [2.674, 8.983, 5.907], [4.204, 9.258, 6.485], [2.622, 1.268, 6.377], [8.585, 3.684, 6.39], [8.774, 4.814, 7.571], [2.877, 6.382, 7.296], [1.454, 1.063, 9.453], [6.706, 0.15, 6.158], [2.934, 7.616, 5.025], [1.292, 8.655, 6.739], [1.924, 2.347, 10.354], [8.154, 0.487, 6.885], [1.854, 2.555, 5.799], [8.623, 9.37, 10.585], [3.273, 4.765, 9.227], [4.488, 0.266, 14.141], [3.812, 3.605, 11.981], [9.471, 7.399, 6.957], [3.386, 2.291, 11.125], [7.084, 4.106, 5.8], [7.122, 7.714, 11.584], [5.452, 3.907, 12.107], [6.059, 2.401, 12.493], [7.044, 10.306, 12.833], [10.009, 3.853, 5.544], [5.543, 4.683, 7.947], [2.754, 9.262, 12.693], [9.634, 6.961, 11.061], [8.339, 7.751, 10.518], [5.044, 8.672, 12.955], [1.518, 9.429, 11.645], [2.164, 1.002, 7.937], [6.657, 8.662, 12.833], [2.068, 5.464, 8.36], [5.73, 4.446, 10.591], [4.437, 1.923, 9.91], [0.985, 6.611, 14.496], [8.352, 6.4, 7.589], [6.032, 5.204, 6.473], [10.206, 9.215, 8.73], [9.352, 3.367, 22.33], [1.846, 10.228, 21.711], [3.991, 5.314, 16.155], [7.324, 4.473, 19.693], [7.386, 7.105, 18.422], [2.784, 10.485, 18.141], [3.288, 8.628, 22.16], [2.005, 7.284, 18.04], [9.864, 1.829, 20.444], [0.448, 7.009, 16.46], [9.93, 8.711, 23.975], [5.687, 3.737, 20.63], [1.877, 1.633, 23.636], [3.058, 1.591, 21.973], [8.703, 8.671, 18.573], [4.982, 5.698, 21.08], [3.57, 1.88, 18.586], [4.106, 3.41, 22.126], [8.663, 1.448, 22.126], [0.581, 0.226, 20.09], [0.876, 3.929, 14.239], [6.787, 4.784, 22.871], [5.912, 10.416, 21.013], [2.124, 3.26, 18.136], [9.743, 7.061, 22.089], [7.189, 7.774, 23.901], [5.914, 6.648, 22.95], [9.83, 8.817, 16.684], [9.857, 10.202, 21.835], [1.481, 3.583, 21.837], [1.958, 8.679, 23.79], [6.998, 1.913, 20.955], [7.809, 10.204, 17.78], [0.603, 6.954, 23.55], [1.7, 6.843, 21.851], [1.929, 9.161, 15.746], [6.008, 7.342, 19.903], [2.183, 5.205, 19.934], [1.869, 5.058, 23.859], [3.581, 0.09, 15.878], [9.816, 3.71, 18.163], [9.207, 6.068, 16.164], [0.554, 10.489, 16.465], [1.966, 1.412, 15.847], [8.696, 5.271, 22.091], [0.009, 8.846, 19.662], [0.723, 3.604, 19.803], [4.567, 3.76, 18.942], [0.935, 6.958, 19.87], [3.0, 5.204, 22.151], [0.488, 3.416, 23.531], [7.237, 4.468, 16.515], [8.359, 8.571, 22.496], [9.872, 1.451, 23.818], [3.621, 8.608, 18.325], [10.131, 5.162, 20.486], [9.946, 6.74, 18.438], [7.356, 10.364, 22.494], [3.195, 5.274, 17.919], [9.893, 5.242, 23.871], [0.081, 0.766, 18.229], [5.373, 8.419, 21.713], [7.391, 6.842, 21.456], [4.548, 6.742, 18.622], [3.918, 6.794, 23.211], [4.284, 0.052, 22.398], [4.63, 1.548, 16.899], [5.257, 9.246, 19.382], [8.385, 5.267, 17.952], [2.027, 1.768, 20.175], [4.637, 1.456, 20.267], [0.664, 10.301, 23.424], [2.771, 8.303, 20.261], [8.191, 1.9, 18.561], [9.312, 5.337, 13.426], [8.646, 1.888, 12.364], [0.281, 1.76, 13.114], [7.663, 9.087, 20.352], [3.471, 7.346, 14.577], [7.278, 7.999, 14.18], [1.368, 5.251, 16.875], [4.439, 8.873, 16.494], [3.619, 8.476, 9.29], [7.681, 5.812, 14.57], [0.248, 10.061, 12.26], [9.813, 1.108, 15.447], [7.855, 10.054, 15.396], [0.714, 3.262, 16.322], [5.222, 3.476, 15.449]]}, "structure_after_r2SCAN": {"cell_angstrom": [10.5, 10.5, 29.0], "elements": "O O Si Si Si O O O Si O O Si O O Si O Si O Si Si O O O O O Si O Si O O O O Si O Si Si O O Si O O O O Si O O O O O O Si O O Si O O O O O O Si O Si O Si Si O O O Si Si O O O O O O O Hf O O Hf O Hf O Hf Hf O Hf O Hf Hf O O Hf O O O Hf O O O O O O Hf O O Hf O O Hf O O Hf O Hf O Hf O Hf Hf Hf O Hf O Hf O O O Hf O O O O O O O O O Hf O O Hf O Sr O O Sr O Sr O O O Sr Ho O O Sr Ho Sr", "tags": "11100011100110011011101000011110000000100010011110101111001111101011100022111121112122111221121122212221122111211111211112212211121212112211111211111111111111111", "positions_angstrom": [[4.782, 10.129, 10.865], [10.304, 1.103, 9.512], [0.677, 6.649, 10.824], [5.177, 0.056, 6.764], [10.236, 8.836, 7.15], [8.065, 0.122, 8.463], [3.264, 1.174, 12.098], [1.98, 10.251, 10.172], [7.228, 1.371, 11.945], [1.141, 4.42, 7.544], [4.697, 5.555, 5.583], [0.364, 5.43, 13.413], [6.836, 1.17, 10.361], [2.021, 5.082, 5.179], [1.091, 3.98, 5.977], [1.601, 7.959, 11.003], [4.138, 10.233, 12.517], [6.965, 6.523, 6.727], [9.285, 10.32, 9.463], [4.891, 5.225, 9.35], [1.048, 6.278, 9.278], [5.476, 10.496, 8.327], [8.019, 7.048, 9.052], [4.266, 1.364, 6.365], [8.49, 2.088, 6.734], [3.159, 6.142, 5.709], [2.283, 10.496, 5.393], [5.404, 0.723, 9.824], [1.06, 5.518, 11.891], [5.864, 4.913, 13.265], [4.941, 6.783, 9.51], [9.384, 10.019, 6.354], [2.674, 8.983, 5.907], [4.204, 9.258, 6.485], [2.622, 1.268, 6.377], [8.585, 3.684, 6.39], [8.774, 4.814, 7.571], [2.877, 6.382, 7.296], [1.438, 1.095, 9.434], [6.706, 0.15, 6.158], [2.934, 7.616, 5.025], [1.292, 8.655, 6.739], [1.886, 2.406, 10.3], [8.154, 0.487, 6.885], [1.854, 2.555, 5.799], [8.587, 9.395, 10.562], [3.265, 4.772, 9.229], [4.548, 0.369, 13.992], [3.819, 3.672, 11.9], [9.471, 7.399, 6.957], [3.361, 2.37, 11.047], [7.084, 4.106, 5.8], [7.088, 7.714, 11.515], [5.46, 3.953, 12.04], [6.062, 2.455, 12.434], [7.009, 10.357, 12.667], [10.009, 3.853, 5.544], [5.543, 4.683, 7.947], [2.74, 9.36, 12.642], [9.642, 7.032, 10.994], [8.321, 7.777, 10.478], [5.016, 8.72, 12.821], [1.494, 9.48, 11.61], [2.164, 1.002, 7.937], [6.626, 8.719, 12.723], [2.068, 5.464, 8.36], [5.755, 4.469, 10.527], [4.383, 1.982, 9.812], [0.922, 6.749, 14.232], [8.352, 6.4, 7.589], [6.032, 5.204, 6.473], [10.206, 9.215, 8.73], [9.29, 3.585, 22.038], [1.784, 10.446, 21.42], [3.974, 5.482, 15.914], [7.276, 4.698, 19.435], [7.329, 7.306, 18.144], [2.711, 10.686, 17.858], [3.226, 8.846, 21.868], [1.949, 7.471, 17.767], [9.808, 2.051, 20.158], [0.419, 7.24, 16.187], [9.868, 8.929, 23.683], [5.633, 3.944, 20.365], [1.815, 1.851, 23.345], [2.996, 1.809, 21.682], [8.633, 8.873, 18.312], [4.921, 5.915, 20.79], [3.519, 2.076, 18.329], [4.044, 3.628, 21.834], [8.601, 1.666, 21.834], [0.522, 0.449, 19.804], [0.854, 4.04, 14.074], [6.725, 5.002, 22.579], [5.855, 10.621, 20.73], [2.082, 3.445, 17.841], [9.681, 7.279, 21.797], [7.127, 7.992, 23.61], [5.852, 6.866, 22.658], [9.693, 9.0, 16.408], [9.795, 10.421, 21.543], [1.419, 3.801, 21.545], [1.896, 8.897, 23.498], [6.938, 2.143, 20.656], [7.744, 10.436, 17.564], [0.541, 7.172, 23.258], [1.638, 7.061, 21.56], [1.78, 9.27, 15.557], [5.937, 7.543, 19.618], [2.123, 5.412, 19.639], [1.807, 5.276, 23.568], [3.452, 0.245, 15.643], [9.789, 3.92, 17.906], [9.173, 6.26, 15.92], [0.401, 10.668, 16.19], [1.829, 1.539, 15.503], [8.634, 5.489, 21.799], [-0.046, 9.073, 19.367], [0.672, 3.815, 19.531], [4.521, 3.951, 18.652], [0.878, 7.18, 19.593], [2.938, 5.422, 21.859], [0.426, 3.634, 23.239], [7.265, 4.589, 16.31], [8.297, 8.789, 22.205], [9.81, 1.669, 23.526], [3.548, 8.802, 18.065], [10.072, 5.378, 20.197], [9.9, 6.964, 18.163], [7.294, 10.582, 22.202], [3.127, 5.466, 17.654], [9.831, 5.46, 23.579], [0.037, 1.021, 17.936], [5.311, 8.637, 21.421], [7.329, 7.065, 21.165], [4.472, 6.946, 18.352], [3.856, 7.012, 22.92], [4.222, 0.27, 22.106], [4.53, 1.698, 16.626], [5.19, 9.449, 19.092], [8.375, 5.488, 17.731], [1.972, 1.989, 19.882], [4.576, 1.659, 19.993], [0.602, 10.519, 23.132], [2.686, 8.529, 19.978], [8.134, 2.147, 18.263], [9.272, 5.39, 13.226], [8.65, 1.925, 12.181], [0.276, 1.876, 12.977], [7.602, 9.3, 20.074], [3.458, 7.424, 14.404], [7.256, 8.102, 14.076], [1.313, 5.446, 16.594], [4.328, 9.028, 16.217], [3.611, 8.51, 9.295], [7.677, 5.929, 14.393], [0.207, 10.116, 12.179], [9.64, 1.306, 15.219], [7.671, 10.259, 15.214], [0.651, 3.426, 16.128], [5.251, 3.636, 15.34]]}, "notes_on_the_results": {"known_limit": "Where our DFT code holds a lanthanide's 4f shell in the core, it uses pslibrary's PAW files with an added f projector. That projector was set by agreement with VASP, so a repeat in VASP isn't wholly independent. "}, "run_times": ["melt and quench of 2 cells with the learned potential PET-MAD, 64 runs (161 atoms): 2,515 to 6,656 s each on 4 vCPUs (AMD EPYC, Intel Xeon).", "r²SCAN relaxation in our DFT code, 128 runs (161 atoms): 128 to 1,848 s each on 16 vCPUs (AMD EPYC, Intel Xeon).", "HSE06 single point in our DFT code, 4 runs (161 atoms): 502 to 836 s each on 16 vCPUs (AMD EPYC, Intel Xeon)."]}